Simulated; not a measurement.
{"series": "AlN with n B on cation sites, in a cell of 48 formula units, as a film at +3% strain", "what_changes": "the number n", "about": "These values are gathered from the members' own records, and the series may have further members that aren't given here. A pair of members is compared in the methods that have both. The methods disagree on it if two put it in opposite orders, each by more than any stated margin, and it's otherwise too close to tell if one is within that margin. Signs are counted likewise. A percentage is null where the mean size is within the margin. Agreement between methods doesn't show that they're right.", "quantities": [{"quantity": "the wurtzite phase's gap, in eV", "methods_and_checks": ["DFT, from structures that the learned potential PET-MAD proposed. Each semilocal functional has its own relaxations, and any other method is a single point on those of r²SCAN+rVV10. A film is a bulk cell, strained from its own composition's stress-free wurtzite phase. The gap counts a defect's level. The nearest checks against measurements follow. The HSE06 gap, against AlScN, AlBN, AlYN and ZnMgO films: 12% off on 13 values (mark 10%); the changes are 39% off; 7 of 8 go the right way. This missed our marks."], "members": [{"member": "n = 0 (Al48N48)", "r²SCAN+rVV10": 4.26, "r²SCAN": 4.27, "PBEsol": 3.51, "LDA": 3.8, "HSE06": 4.99, "G₀W₀@r²SCAN": 5.73}, {"member": "n = 2 (Al46B2N48)", "r²SCAN+rVV10": 4.31, "r²SCAN": 4.32, "PBEsol": 3.56, "LDA": 3.84, "HSE06": 5.05}, {"member": "n = 4 (Al44B4N48)", "r²SCAN+rVV10": 4.35, "r²SCAN": 4.37, "PBEsol": 3.6, "LDA": 3.88, "HSE06": 5.1}, {"member": "n = 8 (Al40B8N48)", "r²SCAN+rVV10": 3.83, "r²SCAN": 3.81, "PBEsol": 3.22, "LDA": 3.75, "HSE06": 4.57}], "agreement": {"margin": 0.03, "all methods": {"on_each_member's_sign": {"agree": 4, "disagree": 0}, "on_each_pair's_order": {"agree": 6, "disagree": 0}}, "r²SCAN against r²SCAN+rVV10": {"on_each_member's_sign": {"agree": 4, "disagree": 0}, "on_each_pair's_order": {"agree": 6, "disagree": 0}, "mean_difference": 0.005, "mean_absolute_difference_as_percent_of_the_mean_size": 0.4, "mean_absolute_difference_in_changes_between_members_as_percent_of_their_mean_size": 7.5}, "PBEsol against r²SCAN+rVV10": {"on_each_member's_sign": {"agree": 4, "disagree": 0}, "on_each_pair's_order": {"agree": 6, "disagree": 0}, "mean_difference": -0.715, "mean_absolute_difference_as_percent_of_the_mean_size": 17.1, "mean_absolute_difference_in_changes_between_members_as_percent_of_their_mean_size": 26.1}, "LDA against r²SCAN+rVV10": {"on_each_member's_sign": {"agree": 4, "disagree": 0}, "on_each_pair's_order": {"agree": 6, "disagree": 0}, "mean_difference": -0.37, "mean_absolute_difference_as_percent_of_the_mean_size": 8.8, "mean_absolute_difference_in_changes_between_members_as_percent_of_their_mean_size": 73.3}, "HSE06 against r²SCAN+rVV10": {"on_each_member's_sign": {"agree": 4, "disagree": 0}, "on_each_pair's_order": {"agree": 6, "disagree": 0}, "mean_difference": 0.74, "mean_absolute_difference_as_percent_of_the_mean_size": 17.7, "mean_absolute_difference_in_changes_between_members_as_percent_of_their_mean_size": 3.7}}}, {"quantity": "the barrier to uniform reversal by the layered hexagonal structure, in meV per formula unit", "methods_and_checks": ["DFT, from structures that the learned potential PET-MAD proposed. Each semilocal functional has its own relaxations, and any other method is a single point on those of r²SCAN+rVV10. A film is a bulk cell, strained from its own composition's stress-free wurtzite phase. A barrier is its top over the starting state, so it leaves out the larger climb from any lower structure on the way. Barriers have no measured values. The nearest checks against measurements follow, for r²SCAN+rVV10. The steepest slope of a uniform reversal's energy against its polarisation, in stress-free cells, against alloy films' coercive fields: 4.0 times as large on 9 values (mark 50%). This missed our marks. In clamped AlScN it's 6 times. Films switch by nuclei and moving walls. That slope's relative changes, against those of coercive fields: the changes are 39% off; 12 of 14 go the right way. This met our marks."], "members": [{"member": "n = 0 (Al48N48)", "r²SCAN+rVV10": 212.6, "r²SCAN": 221.2, "PBEsol": 183.5, "LDA": 182.8, "HSE06": 211.9, "RPA@r²SCAN": 219.0}, {"member": "n = 2 (Al46B2N48)", "r²SCAN+rVV10": 232.9, "r²SCAN": 239.6, "PBEsol": 206.1, "LDA": 207.3, "HSE06": 231.8}, {"member": "n = 4 (Al44B4N48)", "r²SCAN+rVV10": 233.6, "r²SCAN": 238.6, "PBEsol": 210.7, "LDA": 214.2, "HSE06": 232.4}, {"member": "n = 8 (Al40B8N48)", "r²SCAN+rVV10": 257.5, "r²SCAN": 259.7, "PBEsol": 240.5, "LDA": 246.7, "HSE06": 258.0}], "agreement": {"margin": 2.0, "all methods": {"on_each_member's_sign": {"agree": 4, "disagree": 0}, "on_each_pair's_order": {"agree": 5, "disagree": 0, "too_close_to_tell": 1}}, "r²SCAN against r²SCAN+rVV10": {"on_each_member's_sign": {"agree": 4, "disagree": 0}, "on_each_pair's_order": {"agree": 5, "disagree": 0, "too_close_to_tell": 1}, "mean_difference": 5.62, "mean_absolute_difference_as_percent_of_the_mean_size": 2.4, "mean_absolute_difference_in_changes_between_members_as_percent_of_their_mean_size": 15.4}, "PBEsol against r²SCAN+rVV10": {"on_each_member's_sign": {"agree": 4, "disagree": 0}, "on_each_pair's_order": {"agree": 5, "disagree": 0, "too_close_to_tell": 1}, "mean_difference": -24.0, "mean_absolute_difference_as_percent_of_the_mean_size": 10.2, "mean_absolute_difference_in_changes_between_members_as_percent_of_their_mean_size": 29.7}, "LDA against r²SCAN+rVV10": {"on_each_member's_sign": {"agree": 4, "disagree": 0}, "on_each_pair's_order": {"agree": 5, "disagree": 0, "too_close_to_tell": 1}, "mean_difference": -21.4, "mean_absolute_difference_as_percent_of_the_mean_size": 9.1, "mean_absolute_difference_in_changes_between_members_as_percent_of_their_mean_size": 46.7}, "HSE06 against r²SCAN+rVV10": {"on_each_member's_sign": {"agree": 4, "disagree": 0}, "on_each_pair's_order": {"agree": 5, "disagree": 0, "too_close_to_tell": 1}, "mean_difference": -0.625, "mean_absolute_difference_as_percent_of_the_mean_size": 0.4, "mean_absolute_difference_in_changes_between_members_as_percent_of_their_mean_size": 4.1}}}, {"quantity": "the barrier on the lowest free path found, in meV per formula unit", "methods_and_checks": ["DFT, from structures that the learned potential PET-MAD proposed. Each semilocal functional has its own relaxations, and any other method is a single point on those of r²SCAN+rVV10. A film is a bulk cell, strained from its own composition's stress-free wurtzite phase. A barrier is its top over the starting state, so it leaves out the larger climb from any lower structure on the way. On a free path the rows of atoms needn't reverse in step, so its barrier depends on the cell's size. The main method is r²SCAN+rVV10. The other methods have only the saddle that is highest in the main one. Barriers have no measured values. The nearest checks against measurements follow, for r²SCAN+rVV10. The steepest slope of a uniform reversal's energy against its polarisation, in stress-free cells, against alloy films' coercive fields: 4.0 times as large on 9 values (mark 50%). This missed our marks. In clamped AlScN it's 6 times. Films switch by nuclei and moving walls. That slope's relative changes, against those of coercive fields: the changes are 39% off; 12 of 14 go the right way. This met our marks."], "members": [{"member": "n = 0 (Al48N48)", "r²SCAN+rVV10": 81.3, "r²SCAN": 78.8, "PBEsol": 78.1, "LDA": 80.9, "HSE06": 79.1}, {"member": "n = 2 (Al46B2N48)", "r²SCAN+rVV10": 75.1, "r²SCAN": 72.4, "PBEsol": 72.3, "LDA": 75.0, "HSE06": 72.6}, {"member": "n = 4 (Al44B4N48)", "r²SCAN+rVV10": 75.4, "r²SCAN": 72.5, "PBEsol": 74.0, "LDA": 76.8, "HSE06": 73.6}, {"member": "n = 8 (Al40B8N48)", "r²SCAN+rVV10": 71.3, "r²SCAN": 69.5, "PBEsol": 66.3, "LDA": 68.9, "HSE06": 68.0}], "agreement": {"margin": 2.0, "all methods": {"on_each_member's_sign": {"agree": 4, "disagree": 0}, "on_each_pair's_order": {"agree": 5, "disagree": 0, "too_close_to_tell": 1}}, "r²SCAN against r²SCAN+rVV10": {"on_each_member's_sign": {"agree": 4, "disagree": 0}, "on_each_pair's_order": {"agree": 5, "disagree": 0, "too_close_to_tell": 1}, "mean_difference": -2.47, "mean_absolute_difference_as_percent_of_the_mean_size": 3.3, "mean_absolute_difference_in_changes_between_members_as_percent_of_their_mean_size": 11.6}, "PBEsol against r²SCAN+rVV10": {"on_each_member's_sign": {"agree": 4, "disagree": 0}, "on_each_pair's_order": {"agree": 5, "disagree": 0, "too_close_to_tell": 1}, "mean_difference": -3.1, "mean_absolute_difference_as_percent_of_the_mean_size": 4.1, "mean_absolute_difference_in_changes_between_members_as_percent_of_their_mean_size": 37.0}, "LDA against r²SCAN+rVV10": {"on_each_member's_sign": {"agree": 4, "disagree": 0}, "on_each_pair's_order": {"agree": 5, "disagree": 0, "too_close_to_tell": 1}, "mean_difference": -0.375, "mean_absolute_difference_as_percent_of_the_mean_size": 1.4, "mean_absolute_difference_in_changes_between_members_as_percent_of_their_mean_size": 38.6}, "HSE06 against r²SCAN+rVV10": {"on_each_member's_sign": {"agree": 4, "disagree": 0}, "on_each_pair's_order": {"agree": 5, "disagree": 0, "too_close_to_tell": 1}, "mean_difference": -2.45, "mean_absolute_difference_as_percent_of_the_mean_size": 3.2, "mean_absolute_difference_in_changes_between_members_as_percent_of_their_mean_size": 15.8}}}, {"quantity": "the polarisation that reverses by the layered hexagonal structure, in μC/cm²", "methods_and_checks": ["DFT, from structures that the learned potential PET-MAD proposed. Each semilocal functional has its own relaxations, and any other method is a single point on those of r²SCAN+rVV10. A film is a bulk cell, strained from its own composition's stress-free wurtzite phase. The nearest checks against measurements follow, for r²SCAN+rVV10. The polarisation, against the remanent one of AlScN, AlBN, AlYN, AlGdN, GaScN and ZnMgO films: 7% off on 15 values (mark 10%); the changes are 37% off; 6 of 6 go the right way. This met our marks."], "members": [{"member": "n = 0 (Al48N48)", "r²SCAN+rVV10": 121.0, "r²SCAN": 120.8, "PBEsol": 119.1, "LDA": 120.9}, {"member": "n = 2 (Al46B2N48)", "r²SCAN+rVV10": 123.2, "r²SCAN": 123.3, "PBEsol": 121.3, "LDA": 123.0}, {"member": "n = 4 (Al44B4N48)", "r²SCAN+rVV10": 125.1, "r²SCAN": 125.2, "PBEsol": 123.0, "LDA": 124.8}, {"member": "n = 8 (Al40B8N48)", "r²SCAN+rVV10": 132.1, "r²SCAN": 132.3, "PBEsol": 129.6, "LDA": 130.4}], "agreement": {"margin": 0.3, "all methods": {"on_each_member's_sign": {"agree": 4, "disagree": 0}, "on_each_pair's_order": {"agree": 6, "disagree": 0}}, "r²SCAN against r²SCAN+rVV10": {"on_each_member's_sign": {"agree": 4, "disagree": 0}, "on_each_pair's_order": {"agree": 6, "disagree": 0}, "mean_difference": 0.05, "mean_absolute_difference_as_percent_of_the_mean_size": 0.1, "mean_absolute_difference_in_changes_between_members_as_percent_of_their_mean_size": 3.4}, "PBEsol against r²SCAN+rVV10": {"on_each_member's_sign": {"agree": 4, "disagree": 0}, "on_each_pair's_order": {"agree": 6, "disagree": 0}, "mean_difference": -2.1, "mean_absolute_difference_as_percent_of_the_mean_size": 1.7, "mean_absolute_difference_in_changes_between_members_as_percent_of_their_mean_size": 5.7}, "LDA against r²SCAN+rVV10": {"on_each_member's_sign": {"agree": 4, "disagree": 0}, "on_each_pair's_order": {"agree": 6, "disagree": 0}, "mean_difference": -0.575, "mean_absolute_difference_as_percent_of_the_mean_size": 0.5, "mean_absolute_difference_in_changes_between_members_as_percent_of_their_mean_size": 13.9}}}]}